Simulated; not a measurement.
{"title": "HF replacing H on (*Ge)₃GeH, with a second HF as the proton's relay, on Ge(111), with one H on each top Ge atom", "sort": "exchange of an end group", "process": "chemical etching, by neutral molecules or atoms in a vacuum, with no ions, light or solvent", "equation": "(*Ge)₃GeH + HF(g) + HF(g) → (*Ge)₃GeF + HF(g) + H₂(g)", "notation": "A star marks an atom that is bound to the rest of the solid, a dot a dangling bond, and (g) one molecule or atom in the gas.", "surface": "Ge(111), with one H on each top Ge atom.", "molecules": ["HF, hydrogen fluoride"], "series": [{"series": "A molecule breaks one of a surface atom's bonds (the etchant: HF; the surface: Ge(111), with one H on each top Ge atom; the site: 1; the bond: to H; the atom's end groups: H; the atom's bonds to the solid: 3)", "what_changes": "the proton's relay", "here": "HF"}, {"series": "A molecule breaks one of a surface atom's bonds (the etchant: HF; the proton's relay: HF; the atom's end groups: H; the atom's bonds to the solid: 3; the kind of bond: an end group's)", "what_changes": "the surface and its site", "here": "Ge(111), with one H on each top Ge atom; site 1; (*Ge)₃GeH; bond to H"}], "method": {"slab": "The slab was cut from the bulk crystal, with 3 bilayers and an H-capped back. The lowest bilayer and its H are held. For this record DFT relaxed all but the 27 held atoms of the slab's 72 (Ge₅₄H₁₈), in a periodic cell of 12.00 by 12.00 Å at 120° (1.25 nm²) that is 25 Å high. The cell's sides and the held atoms' places were set beforehand, with our DFT code, another plane-wave PAW code.", "dft": "Plane-wave PAW DFT in VASP 6.6.1, with a cutoff of 500 eV, a 2×2 mesh of k-points shifted from Γ by 0.5 and 0.5 of a step, Gaussian smearing of 0.01 eV and a dipole correction. Each gas is one molecule in a box, at the same cutoff. The PAW datasets are VASP's F_GW_new, Ge_GW, Ge_d and H_GW, whose projectors are applied in real space on slabs. Of an element's two, the one with the d shell as valence is for its atoms in the bonds that the search named, those that leave, those bound to N, O or F before the step, and a gas's. Structures were converged on r²SCAN+rVV10's own forces, to 0.045 eV/Å unless a doubt says otherwise, by our optimiser, in which a learned potential only chooses the next point. Each energy is then a single point from a fresh start, with its total moment held at a whole number. Where a closed shell on a slab had orbitals that polarise easily, or a narrow gap, a start with opposed moments was tried too, and a triplet if that won, if the gap was narrow or, in r²SCAN+rVV10, if one atom had filled and empty levels close together. A molecule with a small gap was tried at other total moments. Other methods began from r²SCAN+rVV10's moments, and on a slab kept an open shell's total. The lowest state is given, and that search can miss a lower one. The values in HSE06-D3(BJ), rev-vdW-DF2 and RPBE are such single points on r²SCAN+rVV10's structures, and not those methods' own minima or saddles. RPBE has no dispersion term, so can put a state that dispersion binds, as it does a large adsorbed molecule, far too high. Short launches in RPBE start each run, seed its spins, and print the charges of r²SCAN+rVV10's orbitals, which they then hold still. Their energies and forces, of which VASP can warn, aren't used. HSE06's exact exchange is on VASP's coarser grid (PRECFOCK = Fast), which by an estimate puts about 1% of such cases off by 0.02 to 0.05 eV, or over 10% of a small value.", "search": "Paths were searched with the potential PET-MAD (PET-MAD-S 1.6, learned from r²SCAN without spin), with D3(BJ) added. From 1 choice of reacting atoms it relaxed 179 poses with the bonds half made, tried to climb from 26 of them to saddles, and drove the bonds from 16 other starts, and found 42 paths, repeats included. 3 of the lowest paths were then tried in DFT. The record gives one that runs downhill from the gas if there is one, and otherwise the lowest, preferring those without side reactions. Each saddle has a negative curvature in DFT, and was followed down on both sides. A lower path, or another reaction altogether, may exist. Any barrier between the gas and the path's start wasn't searched for in DFT. Beside those counts, a second search from 38 new starts, with another learned potential, offered DFT one further path. The lowest product was also sought by a second search, from new starts.", "clusters": "A value “on a cluster” is the slab's in HSE06-D3(BJ), plus the named method's less HSE06-D3(BJ)'s on H12F2Ge4, which is cut from each structure around the reacting atoms, with H on its 9 cut bonds. A gas is its own cluster. Those runs are PySCF's, all-electron and scalar-relativistic (X2C), with density fitting and no counterpoise correction. The functionals are in x2c-TZVPPall with added diffuse functions, and the VV10 and rVV10 terms are evaluated on densities that were converged without them. CCSD(T) is on restricted Hartree–Fock orbitals in x2c-TZVPPall, with a frozen core, and without the empty natural orbitals that MP2 and HSE06 hardly fill. MP2 adds those orbitals and the step to x2c-QZVPPall with diffuse functions, without extrapolating. Whatever the cluster leaves out, such as most of a molecule's binding by dispersion, stays the hybrid's. As a test of the cut, the change from r²SCAN+rVV10 to HSE06-D3(BJ) in the barrier differs by 0.02 eV between cluster and slab, or 1% of that value. In six steps of deposition, ωB97M-V's values on a cluster lay a mean 0.07 eV (6%) from its values on the whole slab in our DFT code, mostly binding more, and 0.19 eV (25%) for one adsorption.", "zero_point_terms": "They are harmonic, from the vibrations of 9 atoms at and around the reacting bonds, with all the others held. DFT's are from central differences of 0.03 Å, which soften the turning of an X–H, so that a free H₂'s or HF's reads up to about 200i cm⁻¹. "}, "known_errors": ["Where 17 saddles from the same search were set against experiments, mostly for small molecules on silicon and metals, r²SCAN+rVV10's energy from the gas was off by 0.38 eV on average (70% of their mean size), and too low in 16. Against seven measured activation energies of eliminations from silanes, halodisilanes and germanes in the gas, r²SCAN+rVV10 with zero-point terms was off by 0.18 eV on average (8%), and missed our mark on the changes between like reactions (0.28 eV off, or about 100% of their mean size). On those molecules ωB97M-V (7%) and CCSD(T) (5%) met our marks. The highest step of one atom's removal didn't predict the measured activation energies of eight whole etches of Si and SiO₂, and missed our mark. Three of those, all by halogens or their atoms, had a stage for which no path to a stable product was found, and the other five were off by 0.8 eV on average (about 80%). These checks, and any counts of repeated searches, are from calculations in our DFT code, another code. The quickest 26 of 28 steps that were searched afresh in both codes had the same sort of outcome, though in one a search found only a part of the path. Their r²SCAN+rVV10 barriers and other energies differed by a mean 0.018 eV (under 2%), and by at most 0.05 eV but for two reaction energies (0.13 and 0.28 eV), whose searches probably found different products. The other 2 weren't compared.", "In a random 44 steps with a whole barrier, a harder search from another seed moved that by a mean 0.04 eV (3%), and lowered no highest saddle by over 0.05 eV, but in two it found only a barrier 0.3 or 0.5 eV (5 or 48%) higher. Of eight with a partial or stray path, it lowered one by 1.05 eV (75% of those barriers' mean). Of 11 with no barrier, it gave a saddle in one. ", "Energies are electronic ones, extrapolated to no smearing, with no zero-point, thermal or entropy terms and no spin–orbit coupling. They hold for this slab and coverage, and the slab's size wasn't varied for this case."], "reacting_bonds": {"mechanism_searched": "The reacting Ge atom gains F, and the H atom from which it parts gains H. The proton goes by way of a second HF, which takes it and gives up one of its own.", "site_and_mechanism": "by a relay", "bonds_to_form": ["Ge46–F73", "F75–H74", "H64–H76"], "bonds_to_break": ["F73–H74", "F75–H76", "Ge46–H64"]}, "outcome": "One saddle was found on the path.", "values": [{"quantity": "barrier", "definition": "The energy of the saddle less that of the adsorbed complex. The path itself starts 0.04 eV above the latter, and no barrier between those two was calculated.", "eV": {"r²SCAN+rVV10": 1.19, "CCSD(T) on a cluster": 1.72, "HSE06-D3(BJ)": 1.41, "rev-vdW-DF2": 1.02, "RPBE": 1.27, "ωB97M-V on a cluster": 1.46}, "agreement": "The slab's 3 methods with dispersion span 0.39 eV, or 33% of r²SCAN+rVV10's value.", "zero_point_term_to_add_eV": {"r²SCAN+rVV10": -0.1}}, {"quantity": "saddle's energy from the gas", "definition": "The energy of the saddle less that of the reactants apart. It's negative where the saddle lies below the gas's level.", "eV": {"r²SCAN+rVV10": 0.62, "CCSD(T) on a cluster": 1.32, "HSE06-D3(BJ)": 0.93, "rev-vdW-DF2": 0.53, "RPBE": 1.16, "ωB97M-V on a cluster": 1.03}, "agreement": "The slab's 3 methods with dispersion agree on the sign, and span 0.40 eV, or 65% of r²SCAN+rVV10's value. RPBE, without dispersion, has the same sign as r²SCAN+rVV10.", "zero_point_term_to_add_eV": {"r²SCAN+rVV10": 0.01}}, {"quantity": "reverse barrier", "definition": "The energy of the saddle less that of the path's end.", "eV": {"r²SCAN+rVV10": 1.52, "CCSD(T) on a cluster": 1.99, "HSE06-D3(BJ)": 1.63, "rev-vdW-DF2": 1.42, "RPBE": 1.7, "ωB97M-V on a cluster": 1.8}, "agreement": "The slab's 3 methods with dispersion span 0.21 eV, or 14% of r²SCAN+rVV10's value.", "zero_point_term_to_add_eV": {"r²SCAN+rVV10": 0.03}}, {"quantity": "adsorption energy", "definition": "The energy of the adsorbed complex less that of the reactants apart. It's negative where the gas binds, before it reacts. Only places near the reacting sites were searched.", "eV": {"r²SCAN+rVV10": -0.56, "CCSD(T) on a cluster": -0.39, "HSE06-D3(BJ)": -0.48, "rev-vdW-DF2": -0.5, "RPBE": -0.11, "ωB97M-V on a cluster": -0.43}, "agreement": "The slab's 3 methods with dispersion agree on the sign, and span 0.08 eV, or 14% of r²SCAN+rVV10's value. RPBE, without dispersion, has the same sign as r²SCAN+rVV10.", "zero_point_term_to_add_eV": {"r²SCAN+rVV10": 0.11}}, {"quantity": "reaction energy", "definition": "The energy of the products apart less that of the reactants apart. It's negative where the step releases energy. The surface after was relaxed from this path's end, and may not be in its lowest form.", "eV": {"r²SCAN+rVV10": -0.4, "CCSD(T) on a cluster": -0.24, "HSE06-D3(BJ)": -0.23, "rev-vdW-DF2": -0.42, "RPBE": -0.33, "ωB97M-V on a cluster": -0.31}, "agreement": "The slab's 3 methods with dispersion agree on the sign, and span 0.19 eV, or 47% of r²SCAN+rVV10's value. RPBE, without dispersion, has the same sign as r²SCAN+rVV10.", "zero_point_term_to_add_eV": {"r²SCAN+rVV10": -0.12}}, {"quantity": "reaction energy before anything leaves", "definition": "The energy of the path's end less that of the reactants apart.", "eV": {"r²SCAN+rVV10": -0.89, "CCSD(T) on a cluster": -0.67, "HSE06-D3(BJ)": -0.7, "rev-vdW-DF2": -0.9, "RPBE": -0.53, "ωB97M-V on a cluster": -0.77}, "agreement": "The slab's 3 methods with dispersion agree on the sign, and span 0.20 eV, or 22% of r²SCAN+rVV10's value. RPBE, without dispersion, has the same sign as r²SCAN+rVV10.", "zero_point_term_to_add_eV": {"r²SCAN+rVV10": -0.02}}, {"quantity": "desorption energy of what leaves", "definition": "The energy of the products apart less that of the path's end. It includes the surface's relaxation afterwards, and no barrier to it was searched for.", "eV": {"r²SCAN+rVV10": 0.49, "CCSD(T) on a cluster": 0.43, "HSE06-D3(BJ)": 0.47, "rev-vdW-DF2": 0.48, "RPBE": 0.2, "ωB97M-V on a cluster": 0.46}, "agreement": "The slab's 3 methods with dispersion agree on the sign, and span 0.02 eV, or 4% of r²SCAN+rVV10's value. RPBE, without dispersion, has the same sign as r²SCAN+rVV10.", "zero_point_term_to_add_eV": {"r²SCAN+rVV10": -0.11}}], "rate_constants": {"about": "log₁₀ of rates in s⁻¹ over one saddle at one site, by harmonic transition-state theory. Each takes its method's energies, and r²SCAN+rVV10's quantum vibrations of the atoms that the zero-point terms cover, with those under 50 cm⁻¹ raised to that. The spread is that of the methods with dispersion. It isn't the whole error, since tunnelling, other paths, anharmonic motion and the other atoms' entropy are left out. None is given where a barrier is too low for the theory, or from a molecule that the method binds by under 3kT. They haven't been checked against measurements, and aren't rates of growth or etching.", "tables": [{"of": "From the adsorbed complex over the saddle. The molecule can desorb instead, so this doesn't rank gases by how readily they react.", "rates": [{"celsius": 25, "log10_per_second": {"r²SCAN+rVV10": -6.5, "CCSD(T) on a cluster": -15.4, "HSE06-D3(BJ)": -10.3, "rev-vdW-DF2": -3.7, "RPBE": null, "ωB97M-V on a cluster": -11.1}, "spread_in_decades": 11.7}, {"celsius": 250, "log10_per_second": {"r²SCAN+rVV10": 1.3, "CCSD(T) on a cluster": -3.8, "HSE06-D3(BJ)": -0.9, "rev-vdW-DF2": 2.9, "RPBE": null, "ωB97M-V on a cluster": -1.3}, "spread_in_decades": 6.7}, {"celsius": 600, "log10_per_second": {"r²SCAN+rVV10": 5.3, "CCSD(T) on a cluster": 2.3, "HSE06-D3(BJ)": 4.0, "rev-vdW-DF2": 6.3, "RPBE": null, "ωB97M-V on a cluster": 3.8}, "spread_in_decades": 4.0}]}, {"of": "Backwards from the path's end over the saddle. The molecule can desorb instead, so this doesn't rank gases by how readily they react.", "rates": [{"celsius": 25, "log10_per_second": {"r²SCAN+rVV10": -15.3, "CCSD(T) on a cluster": -23.3, "HSE06-D3(BJ)": -17.2, "rev-vdW-DF2": -13.7, "RPBE": -18.3, "ωB97M-V on a cluster": -20.1}, "spread_in_decades": 9.6}, {"celsius": 250, "log10_per_second": {"r²SCAN+rVV10": -4.7, "CCSD(T) on a cluster": -9.3, "HSE06-D3(BJ)": -5.8, "rev-vdW-DF2": -3.8, "RPBE": null, "ωB97M-V on a cluster": -7.4}, "spread_in_decades": 5.5}, {"celsius": 600, "log10_per_second": {"r²SCAN+rVV10": 0.7, "CCSD(T) on a cluster": -2.0, "HSE06-D3(BJ)": 0.1, "rev-vdW-DF2": 1.3, "RPBE": null, "ωB97M-V on a cluster": -0.9}, "spread_in_decades": 3.3}]}]}, "notes": ["A separate search over sites and conformers found no product of this equation alone that lies more than 0.05 eV below this path's."], "states": {"about": "All of these are r²SCAN+rVV10's, unless a key names another method. An atom's number is its place in the cell, and a bonded neighbour is any atom within about 1.3 times the sum of the covalent radii, which at a saddle can be a mere contact. Energies count from the surface before the step, with any arriving gas far away. An imaginary wavenumber is from DFT's curvature along a direction that the optimiser's model gave, so its size is roughly a lower limit. Stiff vibrations are the harmonic ones above 1300 cm⁻¹, of the atoms around the reacting bonds alone. A slab's gap and edges are those of the whole thin slab at its k-points, surface states and underside included, so they aren't the material's own. Those points omit Γ, so they can overstate even the slab's gap, and serve only to compare states. Where a molecule has no bound empty level, its LUMO is a state of its box. The dipole is the whole cell's, and is positive where its positive end is on top. Bader's charges are left out where their basins were doubtful, and on a slab with covalent bonds between like atoms, where their signs can mislead. Hirshfeld's are on another scale, and are usually several times smaller. ", "in_order": [{"state": "the surface before the step", "is": "a minimum", "lengths_Å": {"Ge46–H64": 1.54}, "stiff_vibrations_per_cm": [2041], "bonded_neighbours_Å": {"Ge46": "H64 1.54, Ge40 2.44, Ge39 2.44, Ge37 2.44", "H64": "Ge46 1.54"}, "hirshfeld_charges_e": {"Ge46": 0.05, "H64": -0.06}, "gap_eV": {"r²SCAN+rVV10": 1.49, "HSE06-D3(BJ)": 1.82}, "band_edges_from_the_vacuum_eV": {"r²SCAN+rVV10": {"highest_filled": -4.69, "lowest_empty": -3.21}, "HSE06-D3(BJ)": {"highest_filled": -4.88, "lowest_empty": -3.06}}, "dipole_e_Å": 0.0}, {"state": "the first arriving gas", "is": "a molecule of HF", "lengths_Å": {"F73–H74": 0.92}, "stiff_vibrations_per_cm": [4055], "bonded_neighbours_Å": {"F73": "H74 0.92", "H74": "F73 0.92"}, "hirshfeld_charges_e": {"F73": -0.22, "H74": 0.22}, "homo_lumo_gap_eV": {"r²SCAN+rVV10": 9.72, "HSE06-D3(BJ)": 10.73}}, {"state": "the second arriving gas", "is": "a molecule of HF", "lengths_Å": {"F75–H76": 0.92}, "stiff_vibrations_per_cm": [4055], "bonded_neighbours_Å": {"F75": "H76 0.92", "H76": "F75 0.92"}, "hirshfeld_charges_e": {"F75": -0.22, "H76": 0.22}, "homo_lumo_gap_eV": {"r²SCAN+rVV10": 9.72, "HSE06-D3(BJ)": 10.73}}, {"state": "the adsorbed complex", "is": "a minimum off the path, the lowest that was found with the gas whole, which may lie at another site", "energy_eV": -0.56, "lengths_Å": {"F75–H74": 1.71, "F73–H74": 0.94, "F75–H76": 0.94, "H76–H64": 1.58, "H76–Ge46": 2.77}, "stiff_vibrations_per_cm": [1897, 3523, 3735], "bonded_neighbours_Å": {"Ge46": "H64 1.57, Ge39 2.44, Ge40 2.44, Ge37 2.44", "H64": "Ge46 1.57", "F73": "H74 0.94", "H74": "F73 0.94", "F75": "H76 0.94", "H76": "F75 0.94"}, "hirshfeld_charges_e": {"Ge46": 0.06, "H64": -0.07, "F73": -0.2, "H74": 0.14, "F75": -0.14, "H76": 0.15}, "gap_eV": {"r²SCAN+rVV10": 1.49, "HSE06-D3(BJ)": 1.82}, "dipole_e_Å": -0.21}, {"state": "the path's start", "is": "a minimum", "energy_eV": -0.52, "lengths_Å": {"Ge46–F73": 4.61, "F75–H74": 1.7, "H64–H76": 1.5, "F73–H74": 0.94, "F75–H76": 0.95, "Ge46–H64": 1.57}}, {"state": "the saddle", "is": "a saddle", "energy_eV": 0.62, "lengths_Å": {"Ge46–F73": 2.31, "F75–H74": 1.11, "H64–H76": 0.86, "F73–H74": 1.17, "F75–H76": 1.41, "Ge46–H64": 1.87}, "angles_deg": {"H74–F73–Ge46": 103, "H64–Ge46–F73": 73, "F73–H74–F75": 163, "H76–F75–H74": 82, "F75–H76–H64": 167, "Ge46–H64–H76": 115}, "imaginary_wavenumber_per_cm": 670, "stiff_vibrations_per_cm": [1362, 1639, 2738], "bonded_neighbours_Å": {"Ge46": "H64 1.87, F73 2.31, Ge39 2.43, Ge40 2.45, Ge37 2.48", "H64": "H76 0.86, Ge46 1.87", "F73": "H74 1.17, Ge46 2.31", "H74": "F75 1.11, F73 1.17", "F75": "H74 1.11", "H76": "H64 0.86"}, "hirshfeld_charges_e": {"Ge46": 0.18, "H64": -0.04, "F73": -0.22, "H74": 0.1, "F75": -0.2, "H76": 0.05}, "gap_eV": {"r²SCAN+rVV10": 1.32, "HSE06-D3(BJ)": 1.69}, "dipole_e_Å": -0.36}, {"state": "the path's end", "is": "a minimum", "energy_eV": -0.89, "lengths_Å": {"Ge46–F73": 1.82, "F75–H74": 0.95, "H64–H76": 0.75, "F73–H74": 1.59, "F75–H76": 2.57, "Ge46–H64": 4.9}, "stiff_vibrations_per_cm": [3530, 4349], "bonded_neighbours_Å": {"Ge46": "F73 1.82, Ge40 2.43, Ge37 2.44, Ge39 2.44", "H64": "H76 0.75", "F73": "Ge46 1.82", "H74": "F75 0.95", "F75": "H74 0.95", "H76": "H64 0.75"}, "hirshfeld_charges_e": {"Ge46": 0.17, "H64": -0.01, "F73": -0.2, "H74": 0.13, "F75": -0.22, "H76": -0.01}, "gap_eV": {"r²SCAN+rVV10": 1.48, "HSE06-D3(BJ)": 1.81}, "dipole_e_Å": -0.38}, {"state": "the surface after the step", "is": "a minimum", "lengths_Å": {"Ge46–F73": 1.77}, "bonded_neighbours_Å": {"Ge46": "F73 1.77, Ge40 2.44, Ge39 2.44, Ge37 2.44", "F73": "Ge46 1.77"}, "hirshfeld_charges_e": {"Ge46": 0.17, "F73": -0.26}, "gap_eV": {"r²SCAN+rVV10": 1.48, "HSE06-D3(BJ)": 1.81}, "band_edges_from_the_vacuum_eV": {"r²SCAN+rVV10": {"highest_filled": -4.99, "lowest_empty": -3.51}, "HSE06-D3(BJ)": {"highest_filled": -5.17, "lowest_empty": -3.36}}, "dipole_e_Å": -0.22}, {"state": "the first leaving gas", "is": "a molecule of HF", "lengths_Å": {"F75–H74": 0.92}, "stiff_vibrations_per_cm": [4048], "bonded_neighbours_Å": {"H74": "F75 0.92", "F75": "H74 0.92"}, "hirshfeld_charges_e": {"H74": 0.22, "F75": -0.22}, "homo_lumo_gap_eV": {"r²SCAN+rVV10": 9.72, "HSE06-D3(BJ)": 10.73}}, {"state": "the second leaving gas", "is": "a molecule of H₂", "lengths_Å": {"H64–H76": 0.74}, "stiff_vibrations_per_cm": [4384], "bonded_neighbours_Å": {"H64": "H76 0.74", "H76": "H64 0.74"}, "hirshfeld_charges_e": {"H64": 0.0, "H76": 0.0}, "homo_lumo_gap_eV": {"r²SCAN+rVV10": 10.86, "HSE06-D3(BJ)": 11.46}}]}, "structures": {"about": "Positions in Å of the reacting groups and the atoms that hold them, with the vacuum along +z. The minima and saddles are r²SCAN+rVV10's. The slab is periodic in its plane, so two bonded atoms may be printed a cell apart.", "the path's start": "Ge37 1.99 8.10 14.05; Ge39 4.02 4.60 14.07; Ge40 6.03 8.10 14.06; Ge46 4.01 6.94 14.77; H64 3.98 7.01 16.34; F73 6.87 5.28 17.98; H74 5.95 5.13 18.03; F75 4.26 5.09 17.83; H76 4.08 5.79 17.22", "the saddle": "Ge37 2.00 8.08 14.03; Ge39 3.99 4.54 14.07; Ge40 6.06 8.11 14.09; Ge46 4.05 6.88 14.75; H64 3.21 7.08 16.41; F73 5.55 6.13 16.35; H74 4.84 5.71 17.18; F75 3.95 5.46 17.80; H76 3.37 6.46 16.98", "the path's end": "Ge37 1.96 8.10 14.05; Ge39 4.00 4.57 14.10; Ge40 6.04 8.10 14.05; Ge46 4.00 6.94 14.71; H64 1.24 6.00 18.64; F73 4.01 7.03 16.53; H74 4.06 5.64 17.31; F75 4.07 4.75 17.61; H76 1.82 5.54 18.57"}, "run_times": ["search for the step's paths with the learned potential PET-MAD and D3(BJ) (76 atoms): 1,095 s on 16 vCPUs (AMD EPYC).", "starts for a second search with the learned potential PET-MAD and D3(BJ) (76 atoms): 178 s on 8 vCPUs (AMD EPYC).", "searches for saddles and their ends with a learned potential, and not DFT (76 atoms): 54 s on one shared H100.", "single points on a second search's paths with the learned potential PET-MAD and D3(BJ) (76 atoms): 26 s on 4 vCPUs (Intel Xeon).", "search for the lowest product with the learned potential PET-MAD and D3(BJ), 2 runs (74 to 76 atoms): 79 to 85 s each on 16 vCPUs (AMD EPYC, Intel Xeon).", "first guesses at the step's saddles with the learned potential PET-MAD and D3(BJ) (74 atoms): 147 s on 16 vCPUs (Intel Xeon).", "relaxations with a learned potential, and not DFT (72 atoms): 8 s on one shared H100.", "checks of the proposed structures with the learned potential PET-MAD and D3(BJ) (74 atoms): 17 s on 8 vCPUs (AMD EPYC).", "single points of a molecule or a capped cluster in HSE06-D3(BJ), ωB97M-V, r²SCAN+rVV10, in a triple-zeta basis, in PySCF, 8 runs (2 to 18 atoms): 6 to 171 s each on 8 vCPUs (AMD EPYC).", "CCSD(T) of a molecule or a capped cluster in a triple-zeta basis, with MP2 in a quadruple-zeta one, in PySCF, 5 runs (14 to 18 atoms): 381 to 2,041 s each on 16 vCPUs (AMD EPYC, Intel Xeon).", "CCSD(T) of a molecule or a capped cluster in a triple-zeta basis, with MP2 in a quadruple-zeta one, in PySCF, 3 runs (2 atoms): 5 to 10 s each on 8 vCPUs (AMD EPYC)."]}